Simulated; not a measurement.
{"formula": "Ag3SbS3", "space_group": "R3c", "property": "elastic stiffness", "method": {"name": "r²SCAN, from the stresses under strains of about 1% with the atoms relaxed, at 0 K", "program": "dft", "known_error": "In our tests of r²SCAN on semiconductors and insulators without moments, the bulk modulus was typically 6% from the measured one (167 crystals), and the shear modulus 4%, mostly too high (57)."}, "notes": ["The constants are the independent ones, in Voigt's notation, with x along a and y in the plane of a and b.", "The first three moduli are a polycrystal's, as Hill's means of Reuss's and Voigt's bounds, and they give the sound speeds and the Debye temperature. The hydrostatic bulk modulus is a single crystal's, in the limit of zero pressure. The minimum conductivity is Cahill's estimate of what vibrations alone would carry in the same solid fully disordered, at high temperature, and isn't the crystal's.", "An elastically stable crystal can still have unstable vibrations.", "The values leave out spin–orbit coupling.", "The remaining notes are on the crystal's structure and ground state.", "A real form can lie above another if it is made at high pressure or temperature. DFT can also misrank two forms, as r²SCAN puts rutile above anatase, and hcp Co above bcc.", "r²SCAN puts Cu's and Ag's filled d levels too high, so such a compound's gap is typically 0.6 to 1.1 eV too narrow, and can close."], "caution": "Some of these results are doubtful; see the notes after them.", "structure": {"cell": {"a": 10.931, "c": 9.261}, "sites": [["Ag", "18b", 0.0415, 0.4139, 0], ["Sb", "6a", 0, 0, 0.1333], ["S", "18b", 0.2135, 0.441, 0.6656]], "relaxed_in": "r²SCAN", "starting_structure": "a measured one from the Crystallography Open Database"}, "values": {"bulk_modulus_GPa": 30.2, "shear_modulus_GPa": 6.9, "young_modulus_GPa": 19.3, "poisson_ratio": 0.39, "elastically_stable": true, "elastic_constants_GPa": {"C11": 44.9, "C12": 26.3, "C13": 26.3, "C33": 31.1, "C44": 8.5, "C14": -4.9}, "density_g_per_cm3": 5.63, "hydrostatic_bulk_modulus_GPa": 29.4, "bulk_modulus_bounds_GPa": [29.4, 31.0], "shear_modulus_bounds_GPa": [5.8, 8.1], "universal_anisotropy_index": 2.0, "bulk_over_shear_modulus": 4.36, "young_moduli_along_x_y_z_GPa": [17.4, 17.4, 11.7], "linear_compressibilities_along_x_y_z_per_TPa": [5.78, 5.78, 22.4], "longitudinal_sound_speed_km_per_s": 2.65, "transverse_sound_speed_km_per_s": 1.11, "mean_sound_speed_km_per_s": 1.25, "debye_temperature_K": 132, "minimum_lattice_thermal_conductivity_W_per_m_K": 0.34}, "measured": ["Measured: C11 52.7 GPa (pyrargyrite, single crystal).", "Measured: C12 26.3 GPa (pyrargyrite, single crystal).", "Measured: C13 28 GPa (pyrargyrite, single crystal).", "Measured: C33 35.6 GPa (pyrargyrite, single crystal).", "Measured: C44 11.6 GPa (pyrargyrite, single crystal).", "Measured: density 5.85 g/cm³ (pyrargyrite, pure mineral).", "Measured: density 5.875 g/cm³ (pyrargyrite).", "Measured: density 5.76 g/cm³ (pyrargyrite, natural mineral, specific gravity)."], "ground_state": {"method": "r²SCAN", "program": "dft", "energy_above_hull_meV_per_atom": 9, "magnetic_order": "none"}, "notes_on_the_results": {"notes": ["The crystal is so anisotropic that its polycrystal's shear modulus, and what follows from that, is only a rough guide.", "The remaining notes are on the crystal's structure and ground state.", "Its cell's c ends 6% longer than in the measured structure from which it began, which is beyond the usual error.", "The crystal lies 9 meV per atom above another structure of this formula, a measured one (COD 9009268) in space group P2_1/c."]}, "run_times": {"this_property": ["r²SCAN relaxation in a fixed cell for the elastic constants, 5 runs (14 atoms, 4×4×4 k-mesh): from 11 s (3 steps) to 41 s (7 steps) on 16 vCPUs (AMD EPYC), summing to 2.2 min."]}}